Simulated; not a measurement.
{"formula": "InCrO3", "space_group": "Pnma", "property": "altermagnetism and spin splitting", "method": {"name": "r²SCAN+U (U = 1 eV on Cr)", "program": "dft", "known_error": "Its classing of a given order agreed with a second analysis for all 137 antiferromagnets in our tests, and r²SCAN overstated the largest splitting by 40% in the one metal that we set against photoemission (Yang et al., arXiv:2405.12575)."}, "notes": ["In the calculated order, spins are opposed in all of the Cr–Cr pairs at 3.73 Å and in none at 3.79 Å. The real crystal's pattern can be another.", "A mean splitting is over a k-mesh with points where symmetry allows no splitting, which in our tests made it typically 5% too low, and can hide most of a small one.", "The search can miss an order that alternates from cell to cell, which would be no altermagnet. In our tests on 166 altermagnets that such a search had put below all other sorts of order, a missed one cut that lead by over 25% in a quarter of them, and lay below the altermagnet in two.", "The remaining notes are on the crystal's structure and ground state.", "In our tests on oxides, the gap in r²SCAN with a U missed measured ones by 0.5 eV on average, and was about as often too wide as too narrow.", "r²SCAN+U can choose the wrong magnetic order, or give one to a crystal that really has none."], "values": {"is_altermagnet": true, "largest_spin_moment_within_a_sphere_μB": 2.41, "wave_type": "d", "mean_splitting_in_the_top_1_eV_of_filled_states_eV": 0.017, "mean_splitting_in_the_bottom_1_eV_of_empty_states_eV": 0.015, "largest_splitting_in_those_filled_states_eV": 0.092, "is_clearly_below_other_sorts_of_order": true, "best_other_order_less_best_altermagnet_meV_per_magnetic_atom": 3.1}, "measured": ["Measured: ordered moment 2.5 μB (for Cr, at 1.5 K, by neutron diffraction, on a polycrystal).", "Measured: ordered moment 2.5 μB (for Cr, 1.5 K, neutron powder diffraction)."], "structure": {"cell": {"a": 5.37, "b": 7.572, "c": 5.172}, "sites": [["In", "4c", 0.0612, 0.25, 0.4794], ["Cr", "4a", 0, 0, 0], ["O", "4c", 0.4415, 0.25, 0.6255], ["O", "8d", 0.1955, 0.5665, 0.6918]], "relaxed_in": "r²SCAN+U (U = 1 eV on Cr)", "starting_structure": "a calculated one from the Materials Project"}, "ground_state": {"method": "r²SCAN+U", "program": "dft", "energy_above_hull_meV_per_atom": 39, "magnetic_order": "antiferromagnetic"}, "notes_on_the_results": {"notes": ["It is an altermagnet, of d-wave type. No translation or inversion takes one spin's atoms to the other's, but a twofold screw rotation does. So the two spins' bands are split, with a sign that changes across two surfaces through Γ. Of the orders that were searched, the best that isn't an altermagnet lies 3.1 meV per Cr higher. That compares the best order of each sort on the structure and k-points of the search's rougher runs, and so leaves out what each gains by relaxing.", "The splittings leave out spin–orbit coupling, and are between each band and the same band of the other spin at its k-point. The largest splitting found in the top 1 eV of the filled states is 0.092 eV, between −0.55 and −0.46 eV from the valence top, at a point near k = (0.2, 0.25, 0.33). Bands are paired in order of energy, which understates a splitting where they cross. Here k is in the reciprocal axes of the conventional cell."]}}